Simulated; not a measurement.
{"title": "Selective deposition: Ru(EtCp)₂ [bis(ethylcyclopentadienyl)ruthenium] on a layer of the inhibitor aniline on bare W(110)", "layer": {"each_molecule_binds_by": "aniline → C₆H₆N* + ½ H₂", "molecules_in_the_full_cell": 4, "molecules_per_nm2": 2.7, "note": "The layer is taken as given here, whether or not it would form and last at a process's temperature."}, "notation": "A star marks what is bound to the surface, and an inhibitor's group is written as its formula in square brackets.", "series": [{"series": "Selective deposition: Ru(EtCp)₂ [bis(ethylcyclopentadienyl)ruthenium] on a layer of aniline on each surface", "what_changes": "the surface"}, {"series": "Selective deposition: each precursor on a layer of aniline on bare W(110)", "what_changes": "the precursor"}, {"series": "Selective deposition: Ru(EtCp)₂ [bis(ethylcyclopentadienyl)ruthenium] on a layer of each inhibitor on bare W(110)", "what_changes": "the inhibitor"}], "method": {"slab": "The slab was cut from the bulk crystal, with 4 atomic layers. The lowest 2 are held at the bulk's places. Its pattern was then repeated in a wider cell. Learned potentials proposed the layer's packing. For this record DFT relaxed all but the 42 held atoms of the slab's 136 (W₈₄C₂₄H₂₄N₄), in a periodic cell of 12.94 by 12.94 Å at 118° (1.48 nm²) that is 30 Å high. Those atoms and that height are the full layer's.", "dft": "Plane-wave PAW DFT, with a cutoff of 510 eV (around which the plane waves fade out), a 2×2 mesh of k-points shifted from Γ by 0.5 and 0.5 of a step, Gaussian smearing of 0.2 eV and a dipole correction. Each gas is one molecule in a box, at the same cutoff. Structures were converged on r²SCAN+rVV10's own forces, to 0.05 eV/Å, or at worst 0.1, unless a doubt says otherwise, by our optimiser, in which a learned potential only chooses the next point. Each energy is then a single point with a search for lower electronic states, magnetic ones included. The values in optB88-vdW and rev-vdW-DF2 are such single points on r²SCAN+rVV10's structures, and not those methods' own minima or saddles. The values on a finer k-mesh are single points on the same structures.", "search": "The structures were proposed by the potential PET-MAD (PET-MAD-S 1.6, learned from r²SCAN without spin), with D3(BJ) added. For binding, the whole precursor was dropped on the layer from up to 32 starts, and the lowest were briefly annealed with the layer. A reaction's own start counts as bound too, unless the potential's way in to it has a hump that would hinder it. A lower start behind such a hump is noted, or listed as a reaction if it binds by over 1.8 eV. Each search's energies count from the lowest, in DFT, of a few forms of the layer alone, among them any lower one that it had itself made. These reactions were searched, unless a note says otherwise: the sort that is fastest on the clean face and up to two others, at the roomiest places that the layer leaves, and the likeliest of a few sorts of attack on the inhibitor. For each, the precursor was lowered into the layer from up to 32 starts, held with its bonds half made, and annealed. The lowest structures were climbed to saddles, or scanned along those bonds. Where the top was low, the precursor was also drawn back out by stages, to look for a higher point on its way in. DFT then converged the best path's top and its products, but didn't follow the path between them. A saddle has a negative curvature in DFT along the reacting bonds, and may have soft unstable motions besides. Where none was reached, the top is a structure that springs held, without the springs' energy, which can lie above or below the true saddle. Where the way in has a top too, the values are for the one whose free energy at 500 K is estimated to be higher, and each rate takes whichever is higher by its own method and temperature. One search or more was repeated with springs that keep the face's reacting atoms or the attacked inhibitor in place, as its first path had strayed. That can also bar a real path, such as one that pulls an atom out of the face. A second learned potential also annealed some of the best structures, and its structure is used where DFT found that clearly lower. A lower pose or path, or another reaction altogether, may exist.", "states": "All of these are r²SCAN+rVV10's, unless a key names another method. An atom's number is its place in the cell, and a bonded neighbour is any atom within about 1.3 times the sum of the covalent radii, which at a saddle can be a mere contact. Energies count from the surface before the step, with any arriving gas far away. The dipole is the whole cell's, and is positive where its positive end is on top. The room above a site is the mean distance to the inhibitors' nearest heavy atom from points 1.5, 3 and 4.5 Å above it, each counted up to 6 Å. Positions are those of the precursor and the atoms that hold it, with the vacuum along +z.", "rates": "Rates are by transition-state theory, from each named method's energies on r²SCAN+rVV10's structures, with a value for each temperature. The spread is the range of the methods' logarithms. rev-vdW-DF2 and optB88-vdW are close kin, so their agreement shows little. Gases are ideal, with their translation, rigid rotation, symmetry number and spin. Estimated vibrations come from a rule of ours, which turns a gas's rigid motions into soft vibrations and is fitted to calculated ones, so their prefactors are only typical ones. On 919 calculated states, most of them outside that fit, it misses the free energy's thermal part by 12% on average (about 13-fold in a rate at 280 °C), and by far more with bulky ligands, so it's shifted to match a like calculated state where there is one. For a bulky precursor that is bonded or reacting on an insulator's layer, that shift instead comes from fits of ours to how tightly its structure is held, made on about 4,000 calculated states. With each face left out in turn, they miss those states' thermal part by 5% on average (about threefold in a rate at 250 °C). They're less sure in the most crowded states, and at a top that is no saddle. On a conductor's layer the same fits are used, and are less sure, since they were made on insulators. They're corrected there by half of their mean miss on the clean face, for that precursor or else for others. Every site is taken to cover 0.2 nm², to match the calculated one, to ignore its neighbours and to trap each molecule that strikes it while it's empty. Desorption follows from that by detailed balance. “At once” marks a constant over kT/h, about 10¹³ s⁻¹, where this theory fails and no spread is given. A reaction's rate is how fast an unreacted site is converted for good, if that were its only reaction. A product can fall back until its by-product leaves, or until a further step uses it up, which is assumed to take a second. Only the time that a site spends unreacted is counted, so a rate can exceed that step's. An H atom that splits off an arriving molecule on a metal is assumed not to return. The rate includes the wait for a molecule, so it can't exceed the collisions, and methods that all reach that limit may still differ on the barrier. Tunnelling, other conformers and a weakly bound molecule's free gliding are left out, so the spread isn't the whole error. These are single steps on an ideal face, and not rates of growth."}, "known_errors": ["This method's transition states missed our check against measurements: r²SCAN+rVV10 put 18 of 19, mostly of small molecules on silicon and metals, lower against the gas than experiments do, and was off by 0.38 eV on average (76% of their mean size, or 3.7 decades in a rate at 250 °C), and rev-vdW-DF2 by 0.30 eV (59%). A second check judged r²SCAN+rVV10's mean errors by pass marks that we fixed beforehand. Its measurements are mostly of small molecules, and its desorptions mostly of weakly bound ones, near 200 K. The 55 free-energy barriers to desorption from metals were 22% off, mostly too high, which passes, but is no better than guessing one value for all (rev-vdW-DF2 was 30% off, mostly too low, and misses). Without Au and Ag r²SCAN+rVV10's error is 32%, which would miss. The 31 on bare oxides and graphite were 18% off, which passes (rev-vdW-DF2 was 29% off, and misses). The 20 prefactors of desorption were 1.5 decades off, mostly too high, which only just passes, but is no better than guessing one value for all. The 16 free-energy barriers to a first reaction on metals were 26% off, mostly too low, which misses (rev-vdW-DF2 was 26% off, mostly too low, and misses). The 14 free-energy barriers to a layer's decomposition on metals were 51% off, mostly too high, which misses, and is no better than guessing one value for all (rev-vdW-DF2 was 50% off, and misses). The worst was four times too high, in a perfect layer that left its fragments no free site, and 3 more layers gave no value. The 10 chances that a precursor reacts at a collision were 4.2 decades off, too high in 8, which misses, and is no better than guessing one value for all (rev-vdW-DF2 was 4.0 decades off, too high in 8, and misses). About half of those references are our estimates from the dose that saturates a face, whereas the calculation is for its best site. The 12 chances that H₂ or CH₄ reacts at a collision with a metal were 1.6 decades off, too high in 12, which passes (rev-vdW-DF2 was 1.0 decades off, too high in 10, and passes). The 43 full layers' densities were 27% off, which misses. On metals the outcome was right for 42 of 43 molecules that react on heating, and 18 of 27 that leave whole, which misses. Another 5 of its slowest cases hadn't ended. No rate was checked for a precursor of Mo, Ru or Hf, on a native oxide, or for any precursor on a layer.", "The layer is one packing in a small periodic cell, on an ideal slab, and a missing molecule repeats in every cell. A real layer has a range of gaps, and boundaries and dirt, and can spread aside to make room. A co-reactant can also change it, as by hydrolysing a silane's remaining ligands. So these numbers don't say whether a real film grows. No barrier in a layer has been checked against a measurement.", "Forty cases on layers were searched again, from another seed and with twice the effort. In r²SCAN+rVV10, 76 bound states moved by 0.06 eV on average (5% of the binding), and three were lower by 0.2 to 0.9 eV. 126 reactions' tops moved by 0.15 eV (13% of their mean distance from the gas's level): 12 were lower by 0.2 to 1.3 eV, and 14 higher by 0.2 to 1.0. So the fastest rate at 250 °C moved over a hundredfold on 17 of 75 faces. Both searches share their potentials and their rules for sites, and can miss the same path.", "Outside the rates, energies are electronic ones, extrapolated to no smearing, with no zero-point, thermal or entropy terms and no spin–orbit coupling. They hold for this slab and coverage, and the slab's size wasn't varied for this case.", "These are calculated steps on ideal slabs, and no forecast of whether or where a film grows, even where the methods agree. A rule that we built on such steps called 22 of 50 published cases of selective deposition rightly (44%), where always saying “no selectivity” gets 25."], "on_the_full_layer": {"the_layer_alone": {"room_above_the_roomiest_site_Å": 2.6, "work_function_eV": 3.13, "dipole_e_Å": 1.58}, "binding": {"value": {"quantity": "adsorption energy of the whole precursor, which is negative where it binds", "eV": {"r²SCAN+rVV10": -1.03, "optB88-vdW": -1.18, "rev-vdW-DF2": -0.87, "r²SCAN+rVV10 on a finer k-mesh": -1.03}, "agreement": "The slab's 3 methods with dispersion agree on the sign, and span 0.31 eV, or 30% of r²SCAN+rVV10's value."}, "held_by": "no bond or hydrogen bond, going by distances", "shortest_distances_Å": {"its H to an inhibitor's H": 1.99}, "height_of_its_Ru_above_the_undisturbed_layer's_highest_heavy_atom_Å": 1.4, "bader_charge_of_the_bound_molecule_e": -0.01}, "reactions": [{"sort": "scission of one of its C–H bonds", "equation": "Ru(EtCp)₂ → C₁₄H₁₇Ru* + H*, by C–H scission", "outcome": "DFT converged a saddle, which in the learned potential leads from the whole precursor to the products.", "doubts": ["Some of these results are doubtful; see the notes after them."], "values": [{"quantity": "energy of the saddle, from the layer and the gas apart", "eV": {"r²SCAN+rVV10": 0.43, "optB88-vdW": 0.71, "rev-vdW-DF2": 0.75, "r²SCAN+rVV10 on a finer k-mesh": 0.44}, "agreement": "The slab's 3 methods with dispersion agree on the sign, and span 0.32 eV, or 74% of r²SCAN+rVV10's value."}, {"quantity": "barrier, from the bound precursor to the saddle", "eV": {"r²SCAN+rVV10": 1.46, "optB88-vdW": 1.89, "rev-vdW-DF2": 1.62, "r²SCAN+rVV10 on a finer k-mesh": 1.47}, "agreement": "The slab's 3 methods with dispersion span 0.43 eV, or 29% of r²SCAN+rVV10's value."}, {"quantity": "that top less the same reaction's on the clean face, each from its own reactants apart, in its own cell and at its own best site, which needn't be the same one", "eV": {"r²SCAN+rVV10": 4.46, "optB88-vdW": 3.83, "rev-vdW-DF2": 4.21}, "agreement": "The slab's 3 methods with dispersion agree on the sign, and span 0.63 eV, or 14% of r²SCAN+rVV10's value."}, {"quantity": "reaction energy with all the products on the surface, from the layer and the gas apart", "eV": {"r²SCAN+rVV10": -0.6, "optB88-vdW": -0.29, "rev-vdW-DF2": -0.21, "r²SCAN+rVV10 on a finer k-mesh": -0.6}, "agreement": "The slab's 3 methods with dispersion agree on the sign, and span 0.39 eV, or 65% of r²SCAN+rVV10's value."}], "states": [{"state": "the reaction's top", "energy_eV": 0.43, "lengths_Å": {"C143–H152": 1.4, "H152–W66": 1.87, "C143–W66": 2.31}, "height_of_its_Ru_above_the_undisturbed_layer's_highest_heavy_atom_Å": -0.7, "bonded_neighbours_Å": {"W66": "H152 1.87, C143 2.31, C114 2.63, 10 W at 2.70 to 3.24", "C143": "H152 1.40, C142 1.46, C144 1.53, W66 2.31, W82 2.33, Ru137 2.43", "H152": "C143 1.40, W66 1.87"}, "bader_charges_e": {"W66": 0.4, "C143": -0.44, "H152": -0.12}, "work_function_eV": 2.82, "dipole_e_Å": 1.83}, {"state": "the products on the surface", "energy_eV": -0.6, "lengths_Å": {"C143–H152": 3.09, "H152–W66": 2.78, "C143–W66": 2.26}, "height_of_its_Ru_above_the_undisturbed_layer's_highest_heavy_atom_Å": -0.7, "bonded_neighbours_Å": {"W66": "C143 2.26, C114 2.54, C115 2.67, 10 W at 2.64 to 3.32", "C143": "C142 1.46, C144 1.52, W66 2.26, W82 2.38, Ru137 2.37", "H152": "W78 1.86, W83 1.89"}, "bader_charges_e": {"W66": 0.58, "C143": -0.5, "H152": -0.47}, "work_function_eV": 2.87, "dipole_e_Å": 1.79}], "positions_Å": {"the reaction's top": "W66 -0.64 8.20 12.79; W77 -2.89 4.40 12.85; W82 -0.46 5.51 12.59; Ru137 -1.86 6.70 16.70; C138 -1.16 4.81 15.95; C139 -0.09 5.54 16.56; C140 0.68 5.13 17.78; C141 1.70 4.01 17.58; C142 0.08 6.74 15.80; C143 -0.70 6.72 14.56; C144 -1.54 5.45 14.69; H145 -1.53 3.87 16.31; H146 -0.04 4.81 18.55; H147 1.18 6.02 18.18; H148 2.44 4.27 16.81; H149 2.23 3.81 18.51; H150 1.21 3.08 17.27; H151 0.82 7.48 16.06; H152 -1.68 7.67 14.25; H153 -2.66 5.66 14.51; C154 -3.39 8.22 17.31; C155 -2.18 8.49 18.01; C156 -1.49 9.81 18.06; C157 0.02 9.75 18.29; C158 -1.86 7.32 18.76; C159 -2.89 6.34 18.55; C160 -3.85 6.91 17.66; H161 -3.90 8.91 16.65; H162 -1.95 10.40 18.87; H163 -1.70 10.36 17.14; H164 0.25 9.29 19.25; H165 0.50 9.16 17.51; H166 0.45 10.75 18.28; H167 -0.99 7.19 19.39; H168 -2.94 5.36 19.00; H169 -4.77 6.45 17.35"}, "notes_on_the_results": {"doubts": ["The search moved inhibitors by up to 2.2 Å across the face, and the energies include that. No barrier to those moves was calculated, so the layer may block more than this shows."]}}, {"sort": "scission of its Ru–EtCp bond", "equation": "Ru(EtCp)₂ → Ru(EtCp)* + EtCp*"}, {"sort": "an attack at the inhibitor's own N–H", "equation": "[C₆H₅N]H* + Ru(EtCp)₂ → [C₆H₅N]Ru(EtCp)* + EtCpH"}], "rates": {"celsius": [150, 250, 350], "gas_pressure_Pa": 10, "log10_collisions_with_a_site_per_second": [4.2, 4.1, 4.1], "the_whole_molecule": {"vibrations": "estimated", "entropy_of_adsorption_J_per_mol_K_at_250_C_and_1_bar": -198, "desorption": {"log10_prefactor_per_second_at_250_C": 18.2, "arrhenius_activation_energy_eV_at_250_C": {"r²SCAN+rVV10": 0.91, "rev-vdW-DF2": 0.76, "optB88-vdW": 1.07}, "log10_rate_constant_per_second": {"r²SCAN+rVV10": [7.3, 9.4, 10.8], "rev-vdW-DF2": [9.1, 10.9, 12.1], "optB88-vdW": [5.5, 8.0, 9.6], "spread": [3.6, 2.9, 2.5]}}, "log10_share_of_sites_taken_if_it_did_not_react": {"r²SCAN+rVV10": [-3.1, -5.3, -6.7], "rev-vdW-DF2": [-5.0, -6.8, -8.0], "optB88-vdW": [-1.4, -3.8, -5.5], "spread": [3.6, 3.0, 2.5]}}, "reactions": [{"equation": "Ru(EtCp)₂ → C₁₄H₁₇Ru* + H*, by C–H scission", "note": "By r²SCAN+rVV10 at 150 °C its H could return within a second, so its rate holds only if that H is carried off.", "vibrations": "estimated", "over_its_transition_state_from_the_bound_molecule": {"log10_prefactor_per_second_at_250_C": 11.9, "arrhenius_activation_energy_eV_at_250_C": {"r²SCAN+rVV10": 1.2, "rev-vdW-DF2": 1.36, "optB88-vdW": 1.62}, "log10_rate_constant_per_second": {"r²SCAN+rVV10": [-2.4, 0.3, 2.2], "rev-vdW-DF2": [-4.3, -1.2, 0.9], "optB88-vdW": [-7.4, -3.8, -1.2], "spread": [5.0, 4.1, 3.4]}}, "log10_reverse_rate_constant_per_second": {"r²SCAN+rVV10": [0.6, 2.8, 4.4], "rev-vdW-DF2": [1.4, 3.5, 5.0], "optB88-vdW": [0.9, 3.1, 4.7], "spread": [0.8, 0.7, 0.6]}, "log10_chance_that_a_colliding_molecule_reacts_before_it_leaves": {"r²SCAN+rVV10": [-9.7, -9.1, -8.6], "rev-vdW-DF2": [-13.5, -12.1, -11.2], "optB88-vdW": [-13.0, -11.7, -10.9], "spread": [3.8, 3.0, 2.6]}, "log10_rate_per_site_per_second_if_it_were_the_only_reaction": {"r²SCAN+rVV10": [-5.5, -5.0, -4.5], "rev-vdW-DF2": [-9.3, -8.0, -7.1], "optB88-vdW": [-8.8, -7.6, -6.8], "spread": [3.8, 3.0, 2.6]}}, {"equation": "Ru(EtCp)₂ → Ru(EtCp)* + EtCp*"}, {"equation": "[C₆H₅N]H* + Ru(EtCp)₂ → [C₆H₅N]Ru(EtCp)* + EtCpH, where the inhibitor's group is in square brackets", "note": "Its final products' energy isn't known, so its rate is an upper limit.", "vibrations": "estimated", "over_its_transition_state_from_the_bound_molecule": {"log10_prefactor_per_second_at_250_C": 13.8, "log10_rate_constant_per_second": {"r²SCAN+rVV10": [-26.2, -18.6, -13.4], "rev-vdW-DF2": [-24.1, -16.8, -11.9], "optB88-vdW": [-22.8, -15.8, -11.1], "spread": [3.4, 2.8, 2.3]}}, "log10_rate_per_site_per_second_if_it_were_the_only_reaction": {"r²SCAN+rVV10": [-29.6, -24.1, -20.3], "rev-vdW-DF2": [-29.2, -23.7, -20.0], "optB88-vdW": [-24.3, -19.8, -16.7], "spread": [5.3, 4.3, 3.6]}}]}}, "on_the_layer_with_one_molecule_missing": {"the_layer_alone": {"room_above_the_roomiest_site_Å": 4.0, "work_function_eV": 3.25, "dipole_e_Å": 1.47}, "binding": {"origin": "It was proposed on the full layer, and DFT began from that layer's structures less the missing molecule, since the search here had found nothing as low.", "value": {"quantity": "adsorption energy of the whole precursor, which is negative where it binds", "eV": {"r²SCAN+rVV10": -1.11, "optB88-vdW": -1.18, "rev-vdW-DF2": -0.94, "r²SCAN+rVV10 on a finer k-mesh": -1.11}, "agreement": "The slab's 3 methods with dispersion agree on the sign, and span 0.24 eV, or 22% of r²SCAN+rVV10's value."}, "held_by": "no bond or hydrogen bond, going by distances", "shortest_distances_Å": {"its Ru to an inhibitor's H": 2.93}, "height_of_its_Ru_above_the_undisturbed_layer's_highest_heavy_atom_Å": 2.8, "bader_charge_of_the_bound_molecule_e": -0.04}, "reactions": [{"sort": "scission of one of its C–H bonds", "equation": "Ru(EtCp)₂ → C₁₄H₁₇Ru* + H*, by C–H scission"}], "not_searched": ["No further reaction was searched, since in the learned potential the precursor reacts freely with the face itself."], "rates": {"celsius": [150, 250, 350], "gas_pressure_Pa": 10, "log10_collisions_with_a_site_per_second": [4.2, 4.1, 4.1], "the_whole_molecule": {"vibrations": "estimated", "entropy_of_adsorption_J_per_mol_K_at_250_C_and_1_bar": -198, "desorption": {"log10_prefactor_per_second_at_250_C": 18.2, "arrhenius_activation_energy_eV_at_250_C": {"r²SCAN+rVV10": 1.0, "rev-vdW-DF2": 0.82, "optB88-vdW": 1.07}, "log10_rate_constant_per_second": {"r²SCAN+rVV10": [6.3, 8.6, 10.1], "rev-vdW-DF2": [8.4, 10.3, 11.6], "optB88-vdW": [5.5, 7.9, 9.6], "spread": [2.9, 2.4, 2.0]}}, "log10_share_of_sites_taken_if_it_did_not_react": {"r²SCAN+rVV10": [-2.1, -4.5, -6.0], "rev-vdW-DF2": [-4.2, -6.2, -7.5], "optB88-vdW": [-1.3, -3.8, -5.5], "spread": [2.9, 2.4, 2.0]}}, "reactions": [{"equation": "Ru(EtCp)₂ → C₁₄H₁₇Ru* + H*, by C–H scission"}]}}, "run_times": ["annealing of the layer with the learned potential PET-MAD and D3(BJ), 2 runs (123 to 136 atoms): 211 to 296 s each on 16 vCPUs (AMD EPYC, Intel Xeon).", "search for the precursor's poses on the layer with the learned potential PET-MAD and D3(BJ), 2 runs (156 to 169 atoms): 685 to 718 s each on 16 vCPUs (AMD EPYC, Intel Xeon).", "search for the precursor's reaction in the layer with the learned potential PET-MAD and D3(BJ), 5 runs (156 to 169 atoms): 2,596 to 4,068 s each on 16 vCPUs (AMD EPYC).", "r²SCAN+rVV10 relaxation of a molecule in the DFT code, with the learned potential PET-MAD choosing the steps (33 atoms): 253 s on 16 vCPUs (AMD EPYC).", "r²SCAN+rVV10 single point of a molecule in the DFT code, with a search for lower electronic states, 2 runs (33 atoms): 33 to 35 s each on 16 vCPUs (AMD EPYC).", "r²SCAN+rVV10 relaxation, with the learned potential PET-MAD choosing the steps, 16 runs (123 to 169 atoms): 40 to 1,390 s each on 16 vCPUs (AMD EPYC, Intel Xeon).", "anneals by molecular dynamics, and relaxations with a learned potential, and not DFT, 7 runs (156 to 169 atoms): 104 to 169 s each on one shared H100.", "r²SCAN+rVV10 single point, with a search for lower electronic states, 13 runs (123 to 169 atoms): 919 to 3,044 s each on 16 vCPUs (AMD EPYC, Intel Xeon).", "r²SCAN+rVV10 search for a saddle in the DFT code, with the learned potential PET-MAD choosing the steps, 6 runs (156 to 169 atoms): 452 to 1,407 s each on 16 vCPUs (AMD EPYC, Intel Xeon).", "r²SCAN+rVV10 held relaxation, with the learned potential PET-MAD choosing the steps (169 atoms): 1,556 s on 16 vCPUs (Intel Xeon).", "r²SCAN+rVV10 relaxation of a molecule in the DFT code, with the learned potential PET-MAD choosing the steps (17 atoms): 179 s on 8 vCPUs (Intel Xeon).", "r²SCAN+rVV10 single point of a molecule in the DFT code, with a search for lower electronic states, 2 runs (17 atoms): 159 to 286 s each on 8 vCPUs (Intel Xeon).", "rev-vdW-DF2 single point, with a search for lower electronic states, 13 runs (123 to 169 atoms): 456 to 1,412 s each on 16 vCPUs (AMD EPYC, Intel Xeon).", "optB88-vdW single point, with a search for lower electronic states, 13 runs (123 to 169 atoms): 546 to 1,396 s each on 16 vCPUs (AMD EPYC, Intel Xeon).", "r²SCAN+rVV10 single point, with a search for lower electronic states, 13 runs (123 to 169 atoms): 850 to 2,346 s each on 32 vCPUs (AMD EPYC, Intel Xeon).", "rev-vdW-DF2 single point of a molecule in the DFT code, with a search for lower electronic states (33 atoms): 31 s on 16 vCPUs (Intel Xeon).", "optB88-vdW single point of a molecule in the DFT code, with a search for lower electronic states (33 atoms): 23 s on 16 vCPUs (AMD EPYC).", "rev-vdW-DF2 single point of a molecule in the DFT code, with a search for lower electronic states (17 atoms): 34 s on 8 vCPUs (Intel Xeon).", "optB88-vdW single point of a molecule in the DFT code, with a search for lower electronic states (17 atoms): 35 s on 8 vCPUs (Intel Xeon)."]}